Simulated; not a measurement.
{"formula": "ZrAg9", "space_group": "C2/m", "property": "relaxed structure and formation energy", "method": {"name": "r²SCAN", "program": "dft", "known_error": "On alloys and other crystals with few anions or none in our tests, it missed measured formation enthalpies by 0.05 eV per atom and volumes by 1.5% on average. Its competing phases and elements may have used any of our builds. Put on one zero, their energies agreed within 0.13 meV per atom in nine of ten, but about one magnetic run in fifty ended in another state."}, "notes": ["A learned potential took the relaxation's first steps, and DFT finished it. No distortion of lower symmetry was looked for, except any that an order of spins or orbitals brings, so the crystal may be unstable against one.", "The hull is built from a list of measured and predicted phases of these elements, in the same method. Most of those were relaxed by a learned potential and then loosely by DFT, which in a few left the potential's cell as it was.", "In our tests the cohesive energies of 22 transition metals missed by 0.4 eV per atom on average, and a compound carries its elements' errors in proportion.", "The states at the Fermi level are averaged over about 0.1 eV.", "A label such as Ag1 counts that element's sites, in the structure's order.", "The formation energy is relative to ω-Zr (lower in r²SCAN than its usual form) and fcc Ag.", "Our list of phases has no other structure of this formula, so none was compared."], "structure": {"cell": {"a": 9.219, "b": 4.084, "c": 9.404, "beta": 91.18}, "sites": [["Zr", "2a", 0, 0, 0], ["Ag", "2d", 0, 0.5, 0.5], ["Ag", "4i", 0.0996, 0, 0.3045], ["Ag", "4i", 0.2014, 0, 0.5995], ["Ag", "4i", 0.2989, 0, 0.8987], ["Ag", "4i", 0.401, 0, 0.2045]], "relaxed_in": "r²SCAN", "before_relaxation": {"source": "a calculated one, made by putting other elements into a structure from the Materials Project or the Crystallography Open Database and relaxing it with the learned potential PET-OMat", "space_group": "C2/m", "cell": {"a": 9.329, "b": 4.109, "c": 9.461, "beta": 91.34}, "sites": [["Zr", "2a", 0, 0, 0], ["Ag", "2d", 0, 0.5, 0.5], ["Ag", "4i", 0.0991, 0, 0.3032], ["Ag", "4i", 0.2013, 0, 0.6], ["Ag", "4i", 0.2988, 0, 0.898], ["Ag", "4i", 0.4012, 0, 0.2031]]}}, "values": {"formation_energy_eV_per_atom": 0.008, "energy_above_hull_meV_per_atom": 33, "cohesive_energy_eV_per_atom": 3.14, "band_gap_eV": 0.0, "states_at_fermi_level_per_eV_per_atom": 0.39, "unenhanced_sommerfeld_coefficient_mJ_per_K2_per_mol_of_atoms": 0.92, "density_g_per_cm3": 9.96, "volume_Å3_per_atom": 17.7, "magnetic_order": "none", "dimensions_of_bonding": 3, "is_polar": false, "nearest_neighbours_Å": {"Ag–Ag": 2.88, "Zr–Ag": 2.91}, "neighbours": {"Zr": "12 Ag at 2.91 to 2.99 Å [cuboctahedron]", "Ag1": "12 Ag (4 at 2.90, 6 at 2.91 and 2 at 2.93 Å) [cuboctahedron]", "Ag2": "11 Ag at 2.88 to 2.96 Å and 1 Zr at 2.99 Å [cuboctahedron]", "Ag3": "12 Ag at 2.88 to 2.94 Å [cuboctahedron]", "Ag4": "9 Ag at 2.90 to 3.01 Å and 3 Zr (2 at 2.91 and 1 at 2.93 Å) [cuboctahedron]", "Ag5": "10 Ag at 2.89 to 3.01 Å and 2 Zr at 2.96 Å [cuboctahedron]"}, "lowest_mixture_of_other_formulas": [{"formula": "Ag", "share_of_atoms": 0.8}, {"formula": "ZrAg", "space_group": "P4/nmm", "share_of_atoms": 0.2, "formation_energy_eV_per_atom": -0.123, "structure_is_from": "the Materials Project"}], "energy_above_that_mixture_meV_per_atom": 33}, "notes_on_the_results": {"notes": ["No lower state came from starting with parallel or opposed spins."]}, "run_times": {"relaxation_and_ground_state": ["The learned potential PET-MAD, first guess at the structure, which DFT may not use (10 atoms): 12 s on 4 vCPUs (AMD EPYC).", "r²SCAN single point, 3 runs (10 atoms): from 12 s (180 k-points, light settings) to 18 s (48 k-points, spin-polarised) on 4 vCPUs (AMD EPYC), summing to 42 s.", "r²SCAN single point, 8 runs: from 8 s (10 atoms, 180 k-points, spin-polarised, light settings) to 21 s (20 atoms, 96 k-points, spin-polarised, light settings) on 16 vCPUs (AMD EPYC), summing to 2.0 min.", "r²SCAN relaxation, 2 runs (10 atoms): 13 s (192 k-points, 5 steps) and 23 s (576 k-points, 4 steps) on 16 vCPUs (AMD EPYC).", "r²SCAN single point with band energies (10 atoms, 288 k-points, bands at 347 k-points): 20 s on 16 vCPUs (AMD EPYC).", "Together these used 51 vCPU-minutes."]}}